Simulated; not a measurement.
{"formula": "Li2Pt(OH)6", "space_group": "P-3", "property": "electronic permittivity and Born charges", "method": {"name": "HSE06 perturbation theory, with the ions held, on the structure from r²SCAN+rVV10", "program": "dft", "known_error": "In our tests of HSE06 on 19 crystals without moments, the electronic permittivity was typically 2% from the measured one, and at worst 35% too low, but no tested crystal was molecular or hydrogen-bonded."}, "notes": ["The indices and the reflectance, at normal incidence, hold well below the gap and above the vibrations, and the polarisability is by Clausius and Mossotti's relation. A single permittivity is a mean over directions, and the single index and the reflectance follow from the mean electronic permittivity. The principal indices are listed lowest first, and the birefringence is their spread.", "Tensors have x along a and y in the plane of a and b, and a Born tensor is that of the atom at its site's listed position, with a row for each direction of the field.", "The structure's stability wasn't tested in HSE06.", "The values leave out spin–orbit coupling.", "The remaining notes are on the crystal's structure and ground state.", "In our tests on compounds of Rh, Ir, Pd, Pt or Au with oxygen or a halogen, the gap in r²SCAN+rVV10 was typically 30 to 50% narrower than HSE06's, which may itself be too wide."], "structure": {"cell": {"a": 5.315, "c": 4.45}, "sites": [["Li", "2d", "1/3", "2/3", 0.0447], ["Pt", "1a", 0, 0, 0], ["O", "6g", -0.0073, 0.3168, 0.2423], ["H", "6g", 0.138, 0.7743, 0.5879]], "relaxed_in": "r²SCAN+rVV10", "starting_structure": "a calculated one from the Materials Project"}, "values": {"electronic_permittivity": 3.28, "refractive_index": 1.81, "principal_refractive_indices": [1.784, 1.784, 1.867], "birefringence": 0.083, "reflectance_below_the_gap": 0.083, "electronic_polarisability_Å3_per_formula_unit": 11.2, "electronic_permittivity_tensor": [[3.18, 0, 0], [0, 3.18, 0], [0, 0, 3.49]], "born_charges_e": [{"site": "Li", "mean": 1.13, "tensor": [[1.28, -0.03, 0], [0.03, 1.28, 0], [0, 0, 0.81]]}, {"site": "Pt", "mean": 2.62, "tensor": [[2.51, 0.18, 0], [-0.18, 2.51, 0], [0, 0, 2.84]]}, {"site": "O", "mean": -1.35, "tensor": [[-1.14, 0.31, 0.2], [0.4, -1.28, -0.42], [0.22, -0.37, -1.63]]}, {"site": "H", "mean": 0.54, "tensor": [[0.44, 0.06, -0.02], [0.01, 0.29, -0.09], [-0.07, -0.28, 0.89]]}]}, "ground_state": {"method": "r²SCAN+rVV10", "program": "dft", "energy_above_hull_meV_per_atom": 0, "magnetic_order": "none"}, "run_times": {"this_property": ["HSE06 single point (15 atoms, 36 k-points): 11 s on 16 vCPUs (Intel Xeon).", "HSE06 DFPT permittivity and Born charges with their ground state (15 atoms, 36 k-points, further k-points of its own for the field's response): 35 s on 16 vCPUs (Intel Xeon).", "Together these used 12 vCPU-minutes."]}}